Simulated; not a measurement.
{"formula": "Ag2VO2(PO4)", "space_group": "C2/m", "property": "infrared spectrum", "method": {"name": "r²SCAN, from the harmonic vibrations at Γ and the Born charges", "program": "dft", "known_error": "In our tests of r²SCAN on 200 measured infrared and Raman lines of 41 crystals, half of the frequencies were within 1.6% and nine in ten within 7%, soft ones worst, but no intensity was compared with a measurement."}, "notes": ["By symmetry, the optical modes are 18Ag + 12Bg, seen in Raman spectra alone; and 11Au + 16Bu, seen in infrared spectra alone.", "Only a few kinds of bond are examined in naming a mode's motion, so it may also stretch others.", "The lines are at their harmonic, transverse frequencies, and a negative one is imaginary. Stability away from Γ wasn't calculated. Intensities are areas, averaged over directions and for a mole of the formula as it's written. A relative one has the largest as 100, and is null where symmetry forbids the line. Brackets give the direction of the field that is absorbed. Only the main shares of the kinetic energy are given.", "The remaining notes are on the crystal's structure and ground state.", "r²SCAN puts Cu's and Ag's filled d levels too high, so such a compound's gap is typically 0.8 to 1.5 eV too narrow, and can close."], "caution": "Some of these results are doubtful; see the notes after them.", "structure": {"cell": {"a": 12.331, "b": 6.251, "c": 6.332, "beta": 90.43}, "sites": [["Ag", "8j", 0.1184, 0.2443, 0.1167], ["V", "4i", 0.3838, 0, 0.4111], ["P", "4i", 0.1523, 0, 0.6488], ["O", "4i", 0.0945, 0, 0.8614], ["O", "4i", 0.2769, 0, 0.678], ["O", "4i", 0.2979, 0, 0.2153], ["O", "4i", 0.4934, 0, 0.7062], ["O", "8j", 0.1186, 0.1983, 0.519]], "relaxed_in": "r²SCAN", "starting_structure": "a measured one from the Crystallography Open Database"}, "values": {"infrared_active_lines": 27, "strongest_line_cm-1": 973, "its_intensity_km_per_mol": 2035, "total_intensity_km_per_mol": 8735, "highest_polar_longitudinal_frequency_cm-1": 1080, "lines": [{"frequency_cm-1": -6, "symmetry": "Bg", "relative_intensity": null, "raman_active": true, "kinetic_energy": "Ag 97%"}, {"frequency_cm-1": 19, "symmetry": "Au (∥ b)", "relative_intensity": 0, "raman_active": false, "kinetic_energy": "Ag 97%"}, {"frequency_cm-1": 24, "symmetry": "Bg", "relative_intensity": null, "raman_active": true, "kinetic_energy": "Ag 99%"}, {"frequency_cm-1": 35, "symmetry": "Au (∥ b)", "relative_intensity": 0, "raman_active": false, "kinetic_energy": "Ag 79%"}, {"frequency_cm-1": 35, "symmetry": "Ag", "relative_intensity": null, "raman_active": true, "kinetic_energy": "Ag 98%"}, {"frequency_cm-1": 53, "symmetry": "Bu (⊥ b)", "relative_intensity": 6, "raman_active": false, "kinetic_energy": "Ag 45%, O 36%"}, {"frequency_cm-1": 56, "symmetry": "Ag", "relative_intensity": null, "raman_active": true, "kinetic_energy": "Ag 99%"}, {"frequency_cm-1": 64, "symmetry": "Bu (⊥ b)", "relative_intensity": 1, "raman_active": false, "kinetic_energy": "Ag 84%"}, {"frequency_cm-1": 69, "symmetry": "Bg", "relative_intensity": null, "raman_active": true, "kinetic_energy": "Ag 47%, O 41%"}, {"frequency_cm-1": 97, "symmetry": "Ag", "relative_intensity": null, "raman_active": true, "kinetic_energy": "Ag 56%, O 34%"}, {"frequency_cm-1": 126, "symmetry": "Bg", "relative_intensity": null, "raman_active": true, "kinetic_energy": "O 41%, Ag 36%, V 21%"}, {"frequency_cm-1": 130, "symmetry": "Au (∥ b)", "relative_intensity": 0, "raman_active": false, "kinetic_energy": "Ag 50%, O 35%"}, {"frequency_cm-1": 132, "symmetry": "Bu (⊥ b)", "relative_intensity": 6, "raman_active": false, "kinetic_energy": "O 83%"}, {"frequency_cm-1": 161, "symmetry": "Ag", "relative_intensity": null, "raman_active": true, "kinetic_energy": "O 68%, V 22%"}, {"frequency_cm-1": 165, "symmetry": "Bu (⊥ b)", "relative_intensity": 3, "raman_active": false, "kinetic_energy": "O 46%, Ag 31%, V 19%"}, {"frequency_cm-1": 171, "symmetry": "Ag", "relative_intensity": null, "raman_active": true, "kinetic_energy": "O 41%, V 29%, Ag 18%"}, {"frequency_cm-1": 190, "symmetry": "Bg", "relative_intensity": null, "raman_active": true, "kinetic_energy": "O 71%"}, {"frequency_cm-1": 199, "symmetry": "Au (∥ b)", "relative_intensity": 0, "raman_active": false, "kinetic_energy": "O 69%, Ag 16%"}, {"frequency_cm-1": 201, "symmetry": "Ag", "relative_intensity": null, "raman_active": true, "kinetic_energy": "O 57%, V 27%, P 16%"}, {"frequency_cm-1": 202, "symmetry": "Ag", "relative_intensity": null, "raman_active": true, "kinetic_energy": "O 78%"}, {"frequency_cm-1": 214, "symmetry": "Bu (⊥ b)", "relative_intensity": 3, "raman_active": false, "kinetic_energy": "O 58%, V 24%"}, {"frequency_cm-1": 233, "symmetry": "Bg", "relative_intensity": null, "raman_active": true, "kinetic_energy": "O 70%, P 17%"}, {"frequency_cm-1": 247, "symmetry": "Ag", "relative_intensity": null, "raman_active": true, "kinetic_energy": "O 69%, P 17%"}, {"frequency_cm-1": 258, "symmetry": "Bu (⊥ b)", "relative_intensity": 3, "raman_active": false, "kinetic_energy": "O 74%"}, {"frequency_cm-1": 263, "symmetry": "Au (∥ b)", "relative_intensity": 0, "raman_active": false, "kinetic_energy": "O 97%"}, {"frequency_cm-1": 266, "symmetry": "Bg", "relative_intensity": null, "raman_active": true, "kinetic_energy": "O 90%"}, {"frequency_cm-1": 295, "symmetry": "Bu (⊥ b)", "relative_intensity": 3, "raman_active": false, "kinetic_energy": "O 61%, V 24%"}, {"frequency_cm-1": 324, "symmetry": "Au (∥ b)", "relative_intensity": 28, "raman_active": false, "kinetic_energy": "O 73%, V 26%"}, {"frequency_cm-1": 331, "symmetry": "Bg", "relative_intensity": null, "raman_active": true, "kinetic_energy": "O 84%, V 15%"}, {"frequency_cm-1": 338, "symmetry": "Ag", "relative_intensity": null, "raman_active": true, "kinetic_energy": "O 47%, V 45%"}, {"frequency_cm-1": 346, "symmetry": "Au (∥ b)", "relative_intensity": 7, "raman_active": false, "kinetic_energy": "O 95%"}, {"frequency_cm-1": 393, "symmetry": "Au (∥ b)", "relative_intensity": 44, "raman_active": false, "kinetic_energy": "O 82%, V 18%", "motion": "stretches V–O"}, {"frequency_cm-1": 394, "symmetry": "Bg", "relative_intensity": null, "raman_active": true, "kinetic_energy": "O 79%, V 18%", "motion": "stretches V–O"}, {"frequency_cm-1": 409, "symmetry": "Ag", "relative_intensity": null, "raman_active": true, "kinetic_energy": "O 94%"}, {"frequency_cm-1": 416, "symmetry": "Bu (⊥ b)", "relative_intensity": 4, "raman_active": false, "kinetic_energy": "O 73%, V 27%"}, {"frequency_cm-1": 430, "symmetry": "Au (∥ b)", "relative_intensity": 4, "raman_active": false, "kinetic_energy": "O 95%"}, {"frequency_cm-1": 446, "symmetry": "Bu (⊥ b)", "relative_intensity": 0, "raman_active": false, "kinetic_energy": "O 95%"}, {"frequency_cm-1": 466, "symmetry": "Bg", "relative_intensity": null, "raman_active": true, "kinetic_energy": "O 98%"}, {"frequency_cm-1": 481, "symmetry": "Ag", "relative_intensity": null, "raman_active": true, "kinetic_energy": "O 90%"}, {"frequency_cm-1": 521, "symmetry": "Bu (⊥ b)", "relative_intensity": 8, "raman_active": false, "kinetic_energy": "O 69%, P 31%"}, {"frequency_cm-1": 544, "symmetry": "Ag", "relative_intensity": null, "raman_active": true, "kinetic_energy": "O 76%, P 23%"}, {"frequency_cm-1": 575, "symmetry": "Bg", "relative_intensity": null, "raman_active": true, "kinetic_energy": "O 63%, P 27%"}, {"frequency_cm-1": 577, "symmetry": "Au (∥ b)", "relative_intensity": 0, "raman_active": false, "kinetic_energy": "O 59%, P 30%"}, {"frequency_cm-1": 608, "symmetry": "Ag", "relative_intensity": null, "raman_active": true, "kinetic_energy": "O 77%, P 22%"}, {"frequency_cm-1": 620, "symmetry": "Bu (⊥ b)", "relative_intensity": 12, "raman_active": false, "kinetic_energy": "O 74%, P 22%"}, {"frequency_cm-1": 756, "symmetry": "Bu (⊥ b)", "relative_intensity": 89, "raman_active": false, "kinetic_energy": "O 75%, V 21%", "motion": "stretches V–O"}, {"frequency_cm-1": 791, "symmetry": "Ag", "relative_intensity": null, "raman_active": true, "kinetic_energy": "O 77%, V 22%", "motion": "stretches V–O"}, {"frequency_cm-1": 906, "symmetry": "Bu (⊥ b)", "relative_intensity": 17, "raman_active": false, "kinetic_energy": "O 76%, V 22%", "motion": "stretches V–O"}, {"frequency_cm-1": 917, "symmetry": "Ag", "relative_intensity": null, "raman_active": true, "kinetic_energy": "O 71%, V 23%", "motion": "stretches V–O"}, {"frequency_cm-1": 958, "symmetry": "Ag", "relative_intensity": null, "raman_active": true, "kinetic_energy": "O 69%, P 29%", "motion": "stretches P–O"}, {"frequency_cm-1": 958, "symmetry": "Bu (⊥ b)", "relative_intensity": 7, "raman_active": false, "kinetic_energy": "O 94%", "motion": "stretches P–O"}, {"frequency_cm-1": 971, "symmetry": "Bg", "relative_intensity": null, "raman_active": true, "kinetic_energy": "O 59%, P 41%", "motion": "stretches P–O"}, {"frequency_cm-1": 973, "symmetry": "Au (∥ b)", "relative_intensity": 100, "raman_active": false, "kinetic_energy": "O 59%, P 40%", "motion": "stretches P–O"}, {"frequency_cm-1": 991, "symmetry": "Ag", "relative_intensity": null, "raman_active": true, "kinetic_energy": "O 91%", "motion": "stretches P–O"}, {"frequency_cm-1": 1025, "symmetry": "Bu (⊥ b)", "relative_intensity": 48, "raman_active": false, "kinetic_energy": "O 62%, P 37%", "motion": "stretches P–O"}, {"frequency_cm-1": 1038, "symmetry": "Bu (⊥ b)", "relative_intensity": 33, "raman_active": false, "kinetic_energy": "O 66%, P 33%", "motion": "stretches P–O"}, {"frequency_cm-1": 1063, "symmetry": "Ag", "relative_intensity": null, "raman_active": true, "kinetic_energy": "O 60%, P 39%", "motion": "stretches P–O"}]}, "ground_state": {"method": "r²SCAN", "program": "dft", "energy_above_hull_meV_per_atom": 0, "magnetic_order": "none"}, "notes_on_the_results": {"notes": ["The second strongest line, at 756 cm⁻¹, is 89% as strong as the strongest, so a small error could make them change places.", "The Born charges, as means over directions and each element's atoms, are 1.31 for Ag, 4.60 for V, 4.33 for P and −1.92 for O. A line's dipole needn't follow from the mean Born charges, since their principal values run from 1.08 to 1.71 for Ag, from 2.98 to 5.60 for V, from 3.16 to 5.20 for P and from −4.13 to −0.70 for O.", "The lowest vibration at Γ, at 6i cm⁻¹, is too near zero to tell whether the crystal would distort."]}, "run_times": {"this_property": ["r²SCAN DFPT Γ-point phonons, permittivity and Born charges with their ground state (20 atoms, 72 k-points, further k-points of its own for the field's response): 73 s on 16 vCPUs (AMD EPYC).", "r²SCAN DFPT Γ-point phonons with their ground state (20 atoms, 240 k-points): 2.1 min on 16 vCPUs (AMD EPYC).", "Together these used 54 vCPU-minutes."]}}